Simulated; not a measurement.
{"formula": "MnNb3S6", "space_group": "P6_322", "property": "surface energy and work function", "of": {"face": "(1 0 -1 0)", "terminations": ["Nb2S4, with MnNb2S4 at 1.68 Å beneath it as cut", "MnNb2S4, with MnNb2S4 at 1.69 Å beneath it as cut"]}, "method": {"name": "r²SCAN on a slab", "program": "dft", "known_error": "In our r²SCAN tests on four faces of Fe and Ni, work functions were 0.25 to 1.0 eV too low, and Fe's mean surface energy matched measurement; other magnets' are untested."}, "notes": ["The slab was started in the crystal's magnetic order, and no other was tried at the face.", "The surface stress is rough: in our test on one face of a metal, it went from 0.8 to 1.9 N/m with the mesh and the thickness.", "The moments are sizes, for each element's outermost atoms, however deep those lie. Each is within a sphere whose radius is about 0.4 of its atom's shortest bond, so a change in that bond at the face changes the value by that alone.", "The slab's two sides differ, so its energy and stress are their means, and any pair of numbers is in the order of the terminations.", "The slab is bare and stoichiometric. A learned potential (PET-OMat) chose its cut and starting positions, from which r²SCAN relaxed it, with its middle held. A reconstruction may have been missed, and no other thickness was tried.", "The remaining notes are on the crystal's structure and ground state.", "Without a U, r²SCAN can turn an insulating sulfide or selenide with moments into a metal, as r²SCAN did GaV₄S₈ in our tests, though most such metals had no gap in HSE06 either.", "r²SCAN can give a metal moments that are too large, or that the real one lacks, and can choose the wrong order."], "values": {"mean_surface_energy_J_per_m2": 1.41, "work_function_eV": [4.46, 4.28], "mean_tensile_surface_stress_averaged_over_directions_N_per_m": -0.1, "outer_atoms_move_out_from_slab_middle_A": [{"S": 0.01, "Nb": -0.29}, {"Mn": -0.4, "Nb": -0.28, "S": 0.11}], "moment_within_spheres_of_topmost_atoms_μB": [{"Mn": 4.09}, {"Mn": 3.9}], "their_moment_within_spheres_in_the_crystal_μB": [{"Mn": 4.13}, {"Mn": 4.13}]}, "structure": {"cell": {"a": 5.822, "c": 12.567}, "sites": [["Mn", "2c", "1/3", "2/3", 0.25], ["Nb", "2a", 0, 0, 0], ["Nb", "4f", "1/3", "2/3", 0.5014], ["S", "12i", 0.0015, 0.3325, 0.6239]], "relaxed_in": "r²SCAN", "starting_structure": "a calculated one from the Materials Project", "slab": {"atoms": 60, "thickness_A": 15.1, "surface_cell": {"a": 5.82, "b": 12.57, "gamma": 90.0}}}, "ground_state": {"method": "r²SCAN", "program": "dft", "energy_above_hull_meV_per_atom": 0, "magnetic_order": "ferromagnetic"}, "notes_on_the_results": {"notes": ["The cut breaks 10.9 Nb–Nb (3.36 Å), 10.9 Nb–S (2.48 to 2.51 Å) and 2.7 Mn–S (2.51 Å) bonds per nm², for the two new faces together.", "Another cut of this face gives 1.39 J/m²."]}, "run_times": {"this_property": ["The learned potential PET-OMat, first guess at the structure, which DFT may not use (20 atoms): 9 s on 4 vCPUs (AMD EPYC).", "The learned potential PET-OMat, screening and relaxations of candidate slabs, 4 runs: from 35 s (at most 96 atoms, 1 face) to 3.7 min (at most 96 atoms, 8 faces) on 16 vCPUs (AMD EPYC), summing to 8.3 min.", "r²SCAN relaxation in a fixed cell, 6 runs (spin-polarised, cell with vacuum): from 35 s (20 atoms, 49 k-points, 4 steps) to 15 min (60 atoms, 21 k-points, 13 steps) on 16 vCPUs (AMD EPYC), summing to 32 min.", "r²SCAN single point, 10 runs (spin-polarised): from 39 s (20 atoms, 600 k-points) to 5.6 min (60 atoms, 40 k-points, cell with vacuum) on 16 vCPUs (AMD EPYC), summing to 34 min.", "Together these used 20 vCPU-hours.", "These runs were for 6 cuts of its faces together."]}}